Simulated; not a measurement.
{"formula": "Sr2B5O9(OH)·H2O", "space_group": "P1", "property": "point defect", "of": {"defect": "N on O's site", "site": ["O", "1a", 0.8507, 0.2111, 0.2076]}, "method": {"name": "r²SCAN supercell at one k-point, searched from several starting structures in PBEsol, corrected for its size, and set against HSE06's band edges", "program": "VASP 6.6.1, with our DFT code for the band edges and the permittivity, and pydefect 0.10.1 for the correction", "known_error": "Twenty-four acceptors' levels were 0.26 eV from measured ones on average, and mostly too deep; formation energies were 0.5 eV off for Schottky and Frenkel pairs, nearly all in halides, and a like calculation of neutral oxygen vacancies was 0.8 eV off."}, "notes": ["Only the nearest neighbours are listed, so longer bonds may be left out.", "The remaining notes are on the crystal's structure and ground state.", "The gap in r²SCAN is typically 20 to 30% too narrow, by our tests."], "caution": "Some of these results are doubtful; see the notes after them.", "structure": {"cell": {"a": 6.495, "b": 6.512, "c": 11.329, "alpha": 88.33, "beta": 86.12, "gamma": 61.37}, "sites": [["Sr", "1a", 0, 0, 0], ["Sr", "1a", 0.0033, 0.813, 0.4759], ["Sr", "1a", 0.4132, 0.9532, 0.6879], ["Sr", "1a", 0.4126, 0.4544, 0.1946], ["H", "1a", 0.925, 0.6468, 0.7259], ["H", "1a", 0.9633, 0.2597, 0.2273], ["H", "1a", 0.8685, 0.2076, 0.7617], ["H", "1a", 0.8976, 0.7481, 0.2353], ["H", "1a", 0.9232, 0.9395, 0.7349], ["H", "1a", 0.9198, 1.0316, 0.233], ["B", "1a", 0.3119, 0.3432, 0.9563], ["B", "1a", 0.353, 0.1617, 0.4163], ["B", "1a", 0.4028, 0.4138, 0.7477], ["B", "1a", 0.4158, 0.9181, 0.2393], ["B", "1a", 0.4949, 0.6029, 0.9089], ["B", "1a", 0.493, 0.4109, 0.5218], ["B", "1a", 0.5301, 0.9153, 0.0144], ["B", "1a", 0.5754, 0.7247, 0.4329], ["B", "1a", 0.8715, 0.5236, 0.9949], ["B", "1a", 0.9055, 0.3313, 0.4746], ["O", "1a", 0.0163, 0.7919, 0.2487], ["O", "1a", 0.0963, 0.3571, 0.0148], ["O", "1a", 0.1381, 0.1691, 0.4789], ["O", "1a", 0.3097, 0.3139, 0.8276], ["O", "1a", 0.3185, 0.5623, 0.9772], ["O", "1a", 0.3363, 0.1367, 0.2852], ["O", "1a", 0.3727, 0.372, 0.4266], ["O", "1a", 0.3987, 0.3584, 0.6333], ["O", "1a", 0.4004, 0.881, 0.1228], ["O", "1a", 0.4413, 0.8475, 0.9156], ["O", "1a", 0.441, 0.6571, 0.5192], ["O", "1a", 0.497, 0.5499, 0.7811], ["O", "1a", 0.5033, 0.7252, 0.3109], ["O", "1a", 0.5109, 0.1457, 0.0079], ["O", "1a", 0.5511, 0.9525, 0.4603], ["O", "1a", 0.7306, 0.4449, 0.9512], ["O", "1a", 0.7499, 0.2541, 0.5118], ["O", "1a", 0.7867, 0.7529, 0.0234], ["O", "1a", 0.8305, 0.5535, 0.4344], ["O", "1a", 0.8507, 0.2111, 0.2076], ["O", "1a", 0.8512, 0.7934, 0.6846], ["O", "1a", 0.9887, 0.0471, 0.7706]], "relaxed_in": "r²SCAN", "starting_structure": "a measured one from the Crystallography Open Database"}, "values": {"stable_charges": null, "transition_levels": null, "formation_energy_with_fermi_level_at_valence_band_top_eV": null, "formation_energy_with_fermi_level_in_mid_gap_eV": null}, "ground_state": {"method": "r²SCAN", "program": "our DFT code", "energy_above_hull_meV_per_atom": 0, "magnetic_order": "none"}, "notes_on_the_results": {"notes": ["Charges from +1 to −1 were calculated, in a supercell of 126 atoms whose images lie 11.2 Å apart. There, at one mean-value k-point, away from Γ, VASP relaxed twelve defect structures with PBEsol, and then, with r²SCAN, the best at each charge that the defect held. A relaxation stops, often at its first step in the second functional, once it is predicted to gain under 4 meV more in the first or 8 meV in the second, and that gain is counted. One that runs out of steps may have up to 50 meV left. The size correction (after Kumagai and Oba) uses a static permittivity of 6.6 to 8.7 by axis. Of three sites it is on the one that is lowest at a charge of −1, by 0.28 and 0.78 eV in PBEsol. Its other charges were started only there, and on another site its levels may differ. Of the 22 sites that O has, only three were calculated.", "The band edges are HSE06's, by our DFT code, 7.0 eV apart. Aligned by the mean electrostatic potential, HSE06's valence-band top lies 0.86 eV below r²SCAN's, and its conduction-band bottom 0.36 eV above r²SCAN's, whose gap is 5.73 eV with the supercell's settings. Unless it is said below, a deep level stays put while those edges move, so its depth changes by that edge's shift.", "The defect's levels aren't settled, since at a charge of +1 and −1 a run didn't finish or didn't settle.", "The study goes on without counting those runs of the defect, so none of the numbers below is settled. As the Fermi level rises through the gap, the defect's charge goes from +1 to 0, then −1. (+1/0) lies 2.84 eV above the valence-band top and 4.12 eV below the conduction-band bottom. (0/−1) lies 3.10 eV above the valence-band top and 3.86 eV below the conduction-band bottom.", "At a charge of −1, it has 2 H at 1.02 Å, where O had 2 H at 0.97 to 1.07 Å. At a charge of 0, with one unpaired electron and 88% of the atoms' spin on one N, it has 2 H at 1.03 Å, where O had 2 H at 0.97 to 1.07 Å, and lies 0.4 Å off the site. At a charge of +1, it has 2 H at 1.03 Å, where O had 2 H at 0.97 to 1.07 Å, and lies 1.0 Å off the site, and 2 H atoms have moved 1.0 to 1.3 Å off their sites.", "Formation energy, not settled: 3.24 eV with the Fermi level in mid-gap (0.79 eV at the valence-band top and −0.23 eV at the conduction-band bottom), under the conditions of growth that favour the defect most, with chemical potentials, counted from the elements at 0 K, of −1.03 eV for N and −1.84 eV for O, in equilibrium with H₂ gas at 1000 K and 1 bar, N₂ gas at 1000 K and 1 bar and solid Sr₂B₅O₉(OH) from the Materials Project. Where the energy is below zero, the defect would form until it had moved the Fermi level.", "At a charge of 0 the defect can capture an electron from the conduction-band bottom, which frees 3.86 eV. Its luminescence isn't settled, since its levels aren't, so these numbers are only for information. The atoms then move, by 4.0 amu^½ Å in mass-weighted distance, and give 1.27 eV to phonons, so the emission peaks at 2.59 eV. Of that relaxation, 0.44 eV is the correction for the cell's size, mostly for the ions' polarisation beyond it. The motion and its forces are only those within the cell. By the forces that set off that motion, the phonons' mean energy is 88 meV, and so the Huang–Rhys factor is 14. That makes the band 0.79 eV wide at half its height in the cold, and 0.81 eV at 300 K. The two states' parabolas cross 1.3 eV up, which is the classical barrier to capture without light. Any error in HSE06's gap passes into these energies.", "At a charge of +1 and −1 at least one starting structure didn't settle, or rearranged the whole cell, and is left out.", "Another form of this crystal is 4 meV per atom lower, so this one may be unstable to a distortion that this supercell can't hold."]}, "run_times": {"this_property": ["Our DFT code, r²SCAN single point (42 atoms, 24 k-points): 6 s on 16 vCPUs (AMD EPYC).", "Our DFT code, HSE06 single point with band energies (42 atoms, 18 k-points, bands at 2 k-points): 2.1 min on 16 vCPUs (AMD EPYC).", "Our DFT code, r²SCAN single point with band energies (42 atoms, 60 k-points, bands at 4 k-points): 10 s on 16 vCPUs (AMD EPYC).", "Our DFT code, r²SCAN DFPT Γ-point phonons, permittivity and Born charges with their ground state (42 atoms, 24 k-points, further k-points of its own for the field's response): 2.0 min on 16 vCPUs (AMD EPYC).", "pydefect, finite-size charge corrections, 12 runs: 2 to 3 s each on 4 vCPUs (AMD EPYC), summing to 26 s.", "Its runs, timed or not, include those on the perfect crystal, and any on an element, but not those behind its hull of competing phases."]}}